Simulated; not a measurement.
{"material": "amorphous Si₈₉Sr₁₁ oxide", "family": "silicate glasses and oxynitrides", "design": {"base": "Si", "second": "Sr", "second_percent": 11, "third": null, "third_percent": 0, "fourth": null, "fourth_percent": 0, "nitrogen": 0}, "nominal_atomic_percent": {"O": 65.4, "Si": 30.8, "Sr": 3.81}, "method": "The learned potential PET-MAD-S 1.6 cooled 6 melts of about 101 atoms (starting temperature 3900 to 4500 K) at 86 to 99 K/ps, with its pressure corrected to DFT's, to 45% of their starting temperature, and then to 300 K in a few ps. r²SCAN+rVV10 then relaxed each glass's atoms and volume at 0 K. Springs kept the hot anions from pairing. So fast a quench leaves more disorder than a real glass has, and the composition may really crystallise or unmix. VASP then calculated the cells in r²SCAN+rVV10 at one k-point, without spin. A cell counts as relaxed if no force is over 0.15 eV/Å. A learned potential proposes how the ions follow a strain or a field, and directions in which it slides are pinned. That can leave one cell's modulus a fifth too high. The moduli are Voigt's averages, an upper bound. Neighbours are counted within 1.32 times the cation's usual distance to its three nearest anions, and their means are over the cations. The mean bond length averages each kind of bond's median. The formation energy is from the elements' crystals and molecules, whose runs had their own cutoff and k-meshes, with no correction. The electrons' responses are plain r²SCAN's. The spectrum is of independent electrons on a finer mesh, with the empty bands raised by HSE06's shift. Tauc's line is fitted where α is 30,000 to 200,000 per cm, and no gap is given where it ends well below the cells' lowest transitions. The index is at 633 nm, from ε∞ in a finite field, with that spectrum's dispersion.", "check_against_measurements": {"summary": "Against measurements on dense films and bulk glasses of oxides and oxynitrides, this method's mean error, and its root-mean-square error in a change, were: density 1% low and 5% (45 cases); Young's modulus 18% low and 21% (29 cases); index 1% high and 3% (34 cases); dielectric constant κ 3% low and 37% (76 cases); Tauc gap 13% low and 23% (31 cases, and 1 with no value). Over amorphous materials of all sorts, they were 1% high and 2% for 50 bond lengths, and 1% high and 13% for 53 coordination numbers. No formation energy or thermal conductivity was compared.", "properties": {"density": {"bar": "met", "least_change_taken_as_resolved": "12%"}, "Young's modulus": {"bar": "missed, with an error in a change of 21% (23% among films), against a bar of 11% and 64% for predicting no change", "least_change_taken_as_resolved": "26%"}, "refractive index": {"bar": "missed, with an error in a change of 4.1% among films, against a bar of 3.5% and 19% for predicting no change", "least_change_taken_as_resolved": "7%"}, "dielectric constant κ": {"bar": "missed, with an error in a change of 37% (45% among films), against a bar of 15% and 90% for predicting no change", "least_change_taken_as_resolved": "57%"}, "Tauc gap": {"bar": "missed, with an error in a change of 23%, against a bar of 9% and 39% for predicting no change", "least_change_taken_as_resolved": "26%"}, "mean bond length": {"bar": "missed, with an error in a change of 2.7% among films, against a bar of 2% and 22% for predicting no change", "least_change_taken_as_resolved": "4%"}, "mean coordination number": {"bar": "missed, with an error in a change of 13% (15% among films), against a bar of 10% and 69% for predicting no change", "least_change_taken_as_resolved": "17%"}}}, "density_g_per_cm3": {"mean": 2.49, "standard_error": 0.038, "cells": 6}, "youngs_modulus_gpa": {"mean": 64.946, "standard_error": 3.702, "cells": 6}, "refractive_index": {"mean": 1.501, "standard_error": 0.009, "cells": 4}, "static_dielectric_constant": {"mean": 4.763, "standard_error": 0.091, "cells": 4}, "tauc_gap_ev": {"mean": 7.076, "standard_error": 0.089, "cells": 4}, "mean_coordination": {"mean": 4.225, "standard_error": 0.041, "cells": 6}, "mean_bond_length_angstrom": {"mean": 1.771, "standard_error": 0.01, "cells": 6}, "formation_energy_ev_per_atom": {"mean": -3.012, "standard_error": 0.007, "cells": 6}, "reuss_lower_bound_on_youngs_modulus_gpa": 59.256, "neighbours": {"O": {"Si": {"number": 1.894, "median_distance_angstrom": 1.623}, "Sr": {"number": 0.342, "median_distance_angstrom": 2.594}}, "Si": {"O": {"number": 4.022, "median_distance_angstrom": 1.623}}, "Sr": {"O": {"number": 5.87, "median_distance_angstrom": 2.594}}}, "spectrum": {"note": "Near and below the gap it includes the defect states that so fast a quench leaves.", "photon_energy_ev": [6.1, 6.6, 7.1, 7.6, 8.1, 8.6, 9.1, 9.6, 10.1], "epsilon_2": [0.01, 0.033, 0.06, 0.098, 0.178, 0.367, 0.612, 0.879, 1.14]}, "notes_on_the_results": {"remarks": ["HSE06's highest filled and lowest empty levels at Γ, which may be a defect's, lie 5.85, 5.44, 5.65, 5.82 eV apart in the cells. It puts the six levels on each side of the gap 1.08 eV further apart, on average, than r²SCAN does.", "Tauc's line is fitted to the cells' mean r²SCAN spectrum of independent electrons, raised by that much, where α is 30,000 to 200,000 cm⁻¹. α first reaches 10,000 cm⁻¹ at 6.90 eV and 100,000 cm⁻¹ at 8.70 eV.", "The cells' own indices are 1.525, 1.500, 1.480, 1.499, and those cells' mean density is 2.504 g/cm³."]}, "run_times": ["melt and quench on the learned potential PET-MAD-S 1.6 (with VASP's single points, to correct its pressure), 5 runs (101 atoms): 6,173 to 6,420 s each on 4 vCPUs (AMD EPYC).", "r²SCAN+rVV10 relaxation in VASP, 6 runs (99 to 101 atoms): 616 to 1,092 s each on 16 vCPUs (AMD EPYC, Intel Xeon).", "r²SCAN response to a field in VASP, 4 runs (99 to 101 atoms): 1,072 to 1,719 s each on 16 vCPUs (AMD EPYC, Intel Xeon).", "r²SCAN response to a field in VASP (again, by damped steps, as the Born charges had missed their sum rule), 3 runs (101 atoms): 1,184 to 2,770 s each on 16 vCPUs (AMD EPYC, Intel Xeon).", "r²SCAN+rVV10 force constants in VASP, 4 runs (99 to 101 atoms): 477 to 876 s each on 16 vCPUs (AMD EPYC, Intel Xeon).", "r²SCAN+rVV10 elastic constants in VASP, 6 runs (99 to 101 atoms): 767 to 1,868 s each on 16 vCPUs (AMD EPYC, Intel Xeon).", "HSE06 levels in VASP, 4 runs (99 to 101 atoms): 137 to 236 s each on 16 vCPUs (AMD EPYC, Intel Xeon).", "r²SCAN optical spectrum in VASP, 4 runs (99 to 101 atoms): 393 to 1,407 s each on 16 vCPUs (AMD EPYC, Intel Xeon).", "melt and quench on the learned potential PET-MAD-S 1.6 (99 atoms): 7,819 s on 4 vCPUs (AMD EPYC)."]}